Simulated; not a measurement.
{"formula": "KEu(CO3)2", "space_group": "C2/c", "property": "orbital make-up of the electronic states", "method": {"name": "r²SCAN, with Löwdin's projections of the states", "program": "our DFT code", "known_error": "In our tests on 61 crystals, our DFT code and VASP agreed within 0.05 eV on a centre and 1 point on a share nine times in ten, but another choice of orbitals often changes a share by 10 to 60% of itself, and typically moves a centre by 0.1 eV, or by 0.3 for an early metal's d and 0.7 for a metal's p."}, "notes": ["Our DFT code projects the states on free atoms' orbitals, made orthogonal by Löwdin's method, and our own script averages over energy, so counts and shares are approximate.", "A shell's centre is the mean energy of the middle 80% of its filled states, over all its element's atoms, and its marks are the means around their 10% and 90% points. Its count includes its share of the bonds, so a formally empty shell has one too.", "What a shell has below the lowest energy that is counted, as in the 2s bands of N, O and F, is left out, so its count can be short.", "Energies are from the valence-band top, and states are counted down to −12 eV, or −17 for K 3p. A shell may have gaps between its marks, so its centre is a mean and needn't be a level. Weight in a distant band can pull a mark far out, and the centre too.", "The shares of the highest filled and the lowest empty state are means over any states that are degenerate with them. Those within 0.3 eV can differ, since a flatter band nearby can outweigh that state.", "The rest of the states lies in shells that aren't named, such as most elements' outer s, or in no orbital, as between the atoms. Most metals' empty p shells aren't projected on, so their neighbours' counts and shares take in part of that weight.", "The d shell of Eu is wide enough to take in part of the neighbours' states, so its weight in the filled states can be too high.", "These states are calculated without spin–orbit coupling, which would split Eu 4f.", "The remaining notes are on the crystal's structure and ground state.", "r²SCAN puts Eu's filled 4f levels too high, which narrows the gap of a compound of divalent Eu or closes it, and its volume can be 5% too small. It also binds trivalent Eu too weakly, by about 0.6 eV for each Eu atom beyond its usual error, in our test against measurement.", "Beside the open 4f shell of trivalent Ce, Eu or Yb, the gap in r²SCAN usually opens at the 4f levels, and was 4 to 8 times too narrow in our tests on five oxides.", "r²SCAN can choose the wrong magnetic order, or give one to a crystal that really has none."], "caution": "The crystal's structure or ground state is in some doubt; see the notes after the results.", "structure": {"cell": {"a": 8.579, "b": 9.697, "c": 6.961, "beta": 111.19}, "sites": [["K", "4e", 0, 0.1301, 0.25], ["Eu", "4e", 0, 0.5981, 0.25], ["C", "8f", 0.2372, 0.3825, 0.2656], ["O", "8f", 0.0915, 0.3867, 0.1156], ["O", "8f", 0.1707, 0.223, 0.7079], ["O", "8f", 0.2234, 0.0131, 0.6141]], "relaxed_in": "r²SCAN", "starting_structure": "a calculated one from the Alexandria database"}, "values": {"filled_shells": {"K 3p": {"electrons_per_atom": 6.0, "centre_eV": -11.58, "lower_mark_eV": -11.6, "upper_mark_eV": -11.5}, "Eu 5d": {"electrons_per_atom": 1.1, "centre_eV": -4.39, "lower_mark_eV": -7.9, "upper_mark_eV": -1.3}, "Eu 4f": {"electrons_per_atom": 6.2, "centre_eV": -1.09, "lower_mark_eV": -1.9, "upper_mark_eV": -0.5}, "C 2p": {"electrons_per_atom": 1.4, "centre_eV": -6.12, "lower_mark_eV": -6.7, "upper_mark_eV": -5.6}, "O 2p": {"electrons_per_atom": 4.7, "centre_eV": -3.29, "lower_mark_eV": -7.2, "upper_mark_eV": -0.9}}, "shares_within_0.3_eV_of_the_valence_band_top_percent": {"O 2p": 64, "Eu 4f": 33, "Eu 5d": 1, "the rest": 1}, "shares_within_0.3_eV_of_the_conduction_band_bottom_percent": {"Eu 4f": 80, "O 2p": 17, "Eu 5d": 1, "the rest": 1}, "shares_of_the_highest_filled_state_percent": {"O 2p": 72, "Eu 4f": 26, "Eu 5d": 1, "the rest": 1}, "shares_of_the_lowest_empty_state_percent": {"Eu 4f": 87, "O 2p": 11, "Eu 5d": 1, "the rest": 1}, "other_spins_edge_below_the_valence_band_top_eV": 0.3, "other_spins_edge_above_the_conduction_band_bottom_eV": 4.04, "top_and_bottom_have_opposite_spins": false}, "ground_state": {"method": "r²SCAN", "program": "our DFT code", "energy_above_hull_meV_per_atom": 0, "magnetic_order": "ferromagnetic"}, "notes_on_the_results": {"notes": ["The highest energy at which K 3p holds most of the states is −11.49 eV, and the next band begins 2.80 eV above that.", "The remaining notes are on the crystal's structure and ground state.", "Its Eu has a moment of about 6 μB, which marks it as trivalent, or nearly so. The real trivalent ion has no moment in its ground state, since its orbital moment, which is left out here, cancels its spin. r²SCAN also puts its one empty majority-spin 4f level at or just above the Fermi level, which closes any real gap or makes it far too narrow."]}, "run_times": {"this_property": ["Our DFT code, r²SCAN single point with density of states (20 atoms, 5×5×5 k-mesh, 9×9×9 k-mesh for the density of states, spin-polarised): 2.2 min on 16 vCPUs (Intel Xeon)."]}}